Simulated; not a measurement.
{"formula": "ZnGeN2", "space_group": "Pna2_1", "property": "point defect", "of": {"defect": "N on Zn's site"}, "method": {"name": "DD-RSH-CAM supercell at one k-point, with the atoms held where r²SCAN left them after a search in PBEsol, and corrected for its size", "program": "VASP 6.6.1, with our DFT code for the band gap and the permittivities, and pydefect 0.10.1 for the correction", "known_error": "This sort of defect wasn't checked systematically, but donors' levels deeper than 0.1 eV were 0.4 eV from measured ones on average, and anion vacancies' 0.2 eV."}, "notes": ["Charges from +3 to −3 were calculated, in a supercell of 64 atoms whose images lie 9.9 Å apart. There, at one k-point, VASP relaxed 24 defect structures with PBEsol, and then, with r²SCAN, the best at each charge that the defect held. A relaxation stops, often at its first step in the second functional, once it is predicted to gain under 4 meV more in the first or 8 meV in the second, and that gain is counted. One that runs out of steps may have up to 50 meV left. The size correction (after Kumagai and Oba) uses a static permittivity of 9.6 to 10.5 by axis.", "Only the nearest neighbours are listed, so longer bonds may be left out.", "The remaining notes are on the crystal's structure and ground state.", "The gap in r²SCAN is typically 20 to 30% too narrow, by our tests."], "caution": "Some of these results are doubtful; see the notes after them.", "values": {"host_band_gap_eV": 3.76, "stable_charges": null, "transition_levels": [{"charges": "+3/+2", "above_valence_band_eV": 0.6, "below_conduction_band_eV": 3.16}, {"charges": "+2/+1", "above_valence_band_eV": 1.16, "below_conduction_band_eV": 2.6}, {"charges": "+1/0", "above_valence_band_eV": null, "below_conduction_band_eV": null}, {"charges": "0/-1", "above_valence_band_eV": null, "below_conduction_band_eV": null}, {"charges": "-1/-2", "above_valence_band_eV": null, "below_conduction_band_eV": null}]}, "structure": {"cell": {"a": 5.447, "b": 6.425, "c": 5.187}, "sites": [["Zn", "4a", 0.0837, 0.1245, 0], ["Ge", "4a", 0.0766, 0.6254, 0.0009], ["N", "4a", 0.0661, 0.61, 0.3596], ["N", "4a", 0.0979, 0.1403, 0.393]], "relaxed_in": "r²SCAN", "starting_structure": "a measured one from the Crystallography Open Database"}, "ground_state": {"method": "r²SCAN", "program": "our DFT code", "energy_above_hull_meV_per_atom": 0, "magnetic_order": "none"}, "notes_on_the_results": {"notes": ["VASP then ran DD-RSH-CAM on seven of the defect's structures and on the perfect cell, with the atoms held. Those are the states that were stable in r²SCAN or might become so, and the hybrid hasn't tested any other charge. The valence-band top is the perfect cell's highest level, moved by r²SCAN's step from its k-point to the true top, and the gap of 3.8 eV is DD-RSH-CAM's by our DFT code. DD-RSH-CAM's share of exact exchange falls from 100% at short range to 18% at long range, which is the inverse of the crystal's electronic permittivity, and is half way between at 0.3 Å.", "The study in r²SCAN has these doubts. A separate search, for the crystal's doping limits, found this defect lower, with a formation energy at the valence-band top of 9.58 eV at a charge of −1. So which charges are stable isn't settled, nor is any level or energy that this undercuts. The hybrid ran only on its structures, so a level beside a charge of 0, −1 and −2 isn't settled here either.", "As the Fermi level rises through the gap, the defect's charge seems to go from +3 to +2, then +1, then 0, then −1, then −2. (+3/+2) lies 0.60 eV above the valence-band top and 3.16 eV below the conduction-band bottom. (+2/+1) lies 1.16 eV above the valence-band top and 2.60 eV below the conduction-band bottom. (+1/0) isn't settled, and came out 1.96 eV above the valence-band top and 1.79 eV below the conduction-band bottom. (0/−1) isn't settled, and came out 2.40 eV above the valence-band top and 1.36 eV below the conduction-band bottom. (−1/−2) isn't settled, and came out 3.14 eV above the valence-band top and 0.62 eV below the conduction-band bottom.", "Counting from the valence-band top, the study from r²SCAN's energies, in HSE06's gap of 3.3 eV, has (+3/+2) at 0.27 eV; (+2/+1) at 0.80 eV; (+1/0) at 1.67 eV; (0/−1) at 2.03 eV; (−1/−2) at 2.75 eV. That puts (+3/+2) 2.98 eV, (+2/+1) 2.45 eV, (+1/0) 1.58 eV, (0/−1) 1.22 eV and (−1/−2) 0.50 eV below HSE06's conduction-band bottom. Not all of that study's levels are settled.", "At a charge of +3, it has 3 N at 1.35 to 1.41 Å, where Zn had 4 N at 2.04 Å, and lies 0.7 Å off the site, and one N atom has moved 0.7 Å towards the defect's site. At a charge of +2, with one unpaired electron and 64% of the atoms' spin on one N, it has 2 N at 1.32 to 1.37 Å, where Zn had 4 N at 2.04 Å, and lies 0.6 Å off the site. At a charge of +1, it has 2 N at 1.36 Å, where Zn had 4 N at 2.04 Å, and lies 0.5 Å off the site. At a charge of 0, with one unpaired electron and 74% of the atoms' spin on one N, it has 2 N at 1.48 Å, where Zn had 4 N at 2.04 Å, and lies 0.5 Å off the site. At a charge of −1, it has 1 N at 1.25 Å, where Zn had 4 N at 2.04 Å, and lies 1.8 Å off the site.", "At a charge of +3, DD-RSH-CAM leaves a force of 2.3 eV/Å, net of any in the perfect cell, on an atom, so that state might gain up to some tenths of an eV by relaxing."]}, "run_times": {"this_property": ["Our DFT code, r²SCAN DFPT permittivity and Born charges with their ground state (16 atoms, 96 k-points, 800-point k-mesh for the field's response in a reduced basis): 3.5 min on 16 vCPUs (Intel Xeon).", "Our DFT code, RPA@r²SCAN dielectric matrix at one q-point with its ground state (16 atoms, 2 k-points, 757 empty bands, 150 eV screening cutoff): 14 s on 16 vCPUs (AMD EPYC).", "Our DFT code, DD-RSH-CAM single point (16 atoms, 54 k-points): 27 s on 16 vCPUs (AMD EPYC).", "Our DFT code, r²SCAN single point (16 atoms, 54 k-points): 8 s on 4 vCPUs (AMD EPYC).", "Our DFT code, HSE06 single point (16 atoms, 54 k-points): 57 s on 16 vCPUs (Intel Xeon).", "Our DFT code, r²SCAN single point with band energies (16 atoms, 108 k-points, bands at 4 k-points): 30 s on 4 vCPUs (Intel Xeon).", "Our DFT code, r²SCAN DFPT Γ-point phonons, permittivity and Born charges with their ground state (16 atoms, 96 k-points, 800-point k-mesh for the field's response in a reduced basis): 14 min on 16 vCPUs (AMD EPYC).", "pydefect, finite-size charge corrections, 33 runs: 2 to 3 s each on 4 vCPUs, summing to 73 s.", "Its runs, timed or not, include those on the perfect crystal, and the semilocal search for the defect's structures."]}}